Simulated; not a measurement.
{"formula": "Cs2MnRhH6", "space_group": "P-3m1", "property": "lattice thermal conductivity", "of": {"temperature_K": 300}, "method": {"name": "harmonic phonons by finite displacements in r²SCAN", "program": "Our DFT code for the forces and phonopy 4.13 for the interpolation, with our own scripts for the force constants and sums", "known_error": "In our tests of r²SCAN, 11 of 136 crystals with a measured structure had an imaginary mode, and in 7 crystals whose lowest mode was at 20i to 73i cm⁻¹, VASP's lay within 9 cm⁻¹ of it."}, "notes": ["The electrons are smeared by 0.15 eV, which weakens any anomaly that comes from the Fermi surface.", "The modes are counted in a larger cell than the crystal's primitive one, and each wave holds several of the crystal's own. So Γ, the zone's boundary and a wave that doubles the cell are here the larger cell's, and no frequency counts as the crystal's value at one of those.", "The k-points can move a metal's low modes far: in our tests a denser mesh raised one by half in one metal, and made a large imaginary one real in another.", "Wavevectors q are in the reciprocal axes of the conventional cell.", "The remaining notes are on the crystal's structure and ground state.", "r²SCAN can give a metal moments that are too large, or that the real one lacks, and can choose the wrong order."], "caution": "The crystal's structure or ground state is in some doubt; see the notes after the results.", "structure": {"cell": {"a": 6.431, "c": 5.075}, "sites": [["Cs", "2d", "1/3", "2/3", 0.2758], ["Mn", "1a", 0, 0, 0], ["Rh", "1b", 0, 0, 0.5], ["H", "6i", 0.1209, 0.8791, 0.7155]], "relaxed_in": "r²SCAN", "starting_structure": "a calculated one, made by putting other elements into a structure from the Materials Project or the Crystallography Open Database and relaxing it with the learned potential PET-OMat"}, "values": {"conductivity_W_per_m_K": null}, "ground_state": {"method": "r²SCAN", "program": "our DFT code", "energy_above_hull_meV_per_atom": 45, "magnetic_order": "ferrimagnetic"}, "notes_on_the_results": {"notes": ["No conductivity was calculated, since the Boltzmann equation needs every phonon to be real.", "There are imaginary modes at 2 of the 6 wavevectors that were calculated. The lowest calculated mode is 13i cm⁻¹ at q = (1/4, 0, 1/4). It has 41% of its kinetic energy on Cs, 32% on Rh and 26% on Mn, and moves the atoms mostly perpendicular to c. Mn moves furthest. So in r²SCAN the crystal would distort at 0 K, but that functional can invent such a mode in a magnetic metal. In our test it gave a stable ferromagnet (hcp Co) a mode of about 250i cm⁻¹ in two codes, where PBEsol has a real one at 266 cm⁻¹.", "The remaining notes are on the crystal's structure and ground state.", "In its magnetic order, a distortion strains the crystal by up to 0.4% and shifts atoms by up to 0.04 Å, which is averaged out in the structure that is given."]}, "run_times": {"this_property": ["Our DFT code, r²SCAN single point, 250 runs (spin-polarised): from 33 s (20 atoms, 128 k-points) to 21 min (40 atoms, 180 k-points) on 16 vCPUs, summing to 24 h.", "phonopy, phonon spectrum and thermal properties from given force constants (20 atoms): 3 s on 4 vCPUs (AMD EPYC).", "phonopy, phonon density of states from given force constants (20 atoms): 2 s on 4 vCPUs (AMD EPYC).", "Together these used 388 vCPU-hours."]}}